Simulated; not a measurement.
{"formula": "V2Fe3Rh3", "space_group": "Pmmm", "property": "magnetocrystalline anisotropy and orbital moments", "method": {"name": "r²SCAN with spin–orbit coupling, in the projected form, by second variation, summed by tetrahedra", "program": "dft", "known_error": "On 20 ferromagnetic metals in our tests, given their measured structures and orders, it had the measured easy direction for 16 and the anisotropy constant within a factor of two for 10, but another order can reverse its sign. r²SCAN has no unique form for spins that can tilt. On 60 random magnets with small cells, in the DFT code but with smearing, older PAW data and coarser k-meshes, the spin–orbit part in its multicollinear form, which we trust less, differed from the projected form's by a median of 21%, and had the other sign for 6. In the projected form, second variation came within 10% of self-consistent runs for 56 of the 58 of those that had both."}, "notes": ["In the calculated order, spins are parallel out to 2.62 Å, and opposed in all of the Fe1–V pairs at 2.64 Å and in all of the Fe3–V pairs at 2.68 Å. An element's sites are numbered as they come in the structure. The real crystal's pattern can be another.", "The anisotropy is for 0 K, and includes the dipolar energy. We haven't tested the orbital moments against measurements.", "The remaining notes are on the crystal's structure and ground state.", "r²SCAN puts the magnetic metals Cr, Fe and Co too low in energy beside many of their compounds, so one that has been made can seem unstable, most of all where that element is among its competing phases.", "r²SCAN can give a metal moments that are too large, or that the real one lacks, and can choose the wrong order."], "caution": "Some of these results are doubtful; see the notes after them.", "structure": {"cell": {"a": 3.616, "b": 3.785, "c": 7.654}, "sites": [["V", "2q", 0, 0, 0.2517], ["Fe", "1b", 0.5, 0, 0], ["Fe", "1e", 0, 0.5, 0], ["Fe", "1g", 0, 0.5, 0.5], ["Rh", "1d", 0.5, 0, 0.5], ["Rh", "2t", 0.5, 0.5, 0.2436]], "relaxed_in": "r²SCAN", "starting_structure": "a calculated one from the Alexandria database"}, "values": {"anisotropy_constant_MJ_per_m3": 0.027, "anisotropy_energy_meV_per_magnetic_atom": 0.0035, "easy_axis": "b", "hard_axis": "c", "direction_is_clear_of_the_k_point_error": false, "spin_magnetisation_T": 0.69, "orbital_moments_μB": {"spins along b": {"V": -0.024, "Fe1": 0.06, "Fe2": 0.059, "Fe3": 0.054, "Rh1": 0.036, "Rh2": 0.034}, "spins along a": {"V": -0.022, "Fe1": 0.063, "Fe2": 0.059, "Fe3": 0.052, "Rh1": 0.037, "Rh2": 0.034}}}, "ground_state": {"method": "r²SCAN", "program": "dft", "energy_above_hull_meV_per_atom": 42, "magnetic_order": "ferrimagnetic"}, "notes_on_the_results": {"notes": ["Spin–orbit coupling is added to the collinear state by second variation. In r²SCAN the spin moments within atomic spheres are V −1.57, Fe1 2.81, Fe2 2.94, Fe3 3.08, Rh1 0.47, Rh2 0.42 μB. The magnetic atoms are taken to be those of V, Fe1, Fe2 and Fe3.", "The easiest direction comes out as b. Spins along a cost 0.0035 meV per magnetic atom more, and along c, the hardest, 0.0572. The barrier between the first two is K = 0.027 MJ/m³, to within about 0.036 from the k-points and how they are summed. K is too near its error, so which direction is easier isn't settled.", "In meV per magnetic atom, the energy along a less that along b is made of +0.0139 from spin–orbit coupling in second variation with smearing, +0.0044 from removing the smearing and −0.0148 from the dipolar fields between the atoms (without a sample's shape). Half the change in each element's spin–orbit energy is V −0.0011, Fe +0.0294, Rh −0.0148. That splits what two elements cause together equally between them, and would add up to the first part if second order were exact.", "Orbital moments are means over a site's atoms, projected on orthogonalised (Löwdin) atomic orbitals, in second variation, and positive where parallel to the atom's spin.", "The anisotropy field 2|K|/M would be 0.098 T and the hardness 0.27, but no field, magnetic hardness or energy product is given as a value, since K's sign isn't settled.", "The dipolar part is summed over the spin density of the run without spin–orbit coupling. It leaves out each atom's field on itself, taking an atom to be all the points that lie nearest to it. With touching spheres as the atoms, it would be −0.0149 meV per magnetic atom, in place of −0.0148.", "In its projected form, r²SCAN sees the spin density only along the direction that is being tested, so a tilt of the spins away from that direction has no exchange field.", "The finest k-mesh has 3,920 points. The directions' energies are summed on it by tetrahedra, which have no smearing but converge more slowly with the k-mesh. The density, the spin and orbital moments and the elements' shares have a Gaussian smearing of 0.1 eV. The PAW data and the cutoff, of 561 eV, are the defaults of the DFT code."]}, "run_times": {"this_property": ["r²SCAN single point (8 atoms, 490 k-points, spin-polarised): 59 s on 4 vCPUs (Intel Xeon).", "NumPy and SciPy, dipolar sum over the spin density: 6 s on 4 vCPUs (Intel Xeon).", "r²SCAN single point with force-theorem magnetic anisotropy, continued from the converged state (8 atoms, 490 k-points, 3,920-point k-mesh for the non-self-consistent bands, spin-polarised): 15 min on 4 vCPUs (Intel Xeon).", "Together these used 64 vCPU-minutes."]}}